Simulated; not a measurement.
{"formula": "CaPtNpO6", "space_group": "P-31c", "property": "Mössbauer parameters", "of": {"nucleus": "237Np"}, "method": {"name": "r²SCAN", "program": "dft", "known_error": "In our tests its isomer shifts missed 6 measured ones by 6 mm/s on average, of a range of 92."}, "notes": ["The parameters are for atoms at rest. They are calculated with harder PAW data than usual. Velocities are for the γ ray of 59.54 keV. The coupling is eQVzz, for the ground level's tabulated quadrupole moment Q of +3886 mb (Stone, IAEA, INDC(NDS)-0833, 2021).", "The isomer shift is against NpAl₂, from the density at the nucleus by a straight line that is fitted to the measured shifts of 6 sites. So few sites, of which only one is in a metal, make the known error itself unsure. The one of Np(VI) was missed by 16 mm/s when it was left out of the fit. We haven't compared this nucleus's calculated couplings with measured ones.", "Spin–orbit coupling is left out, which can move the gradients at and beside Pt and Np. In our tests it moved some heavy elements' by next to nothing, and Bi's in Bi₂Se₃ by over half.", "The gradients are those of the magnetic state, whose order, uneven filling of the orbitals or slight distortion can give a site a gradient or an asymmetry that the structure's symmetry forbids.", "The line was fitted to shifts from −57 to +35 mm/s, so one outside that range may be further off.", "The remaining notes are on the crystal's structure and ground state.", "A partly filled 5f shell has several states in r²SCAN, and a calculation can end in one that is up to 0.1 eV per atom above the lowest, with another gap and another ranking of the magnetic orders.", "The ground state's moments on neptunium are the spins alone, without the orbital moments that spin–orbit coupling brings. The real moments on neptunium, and their order, may be quite different, or they may vanish.", "r²SCAN puts the filled 5f levels of neptunium too high and the empty ones too low, so the real gap may be much wider than r²SCAN's, as it was by 1.5 to 2 eV in our tests of three dioxides.", "With spin–orbit coupling a gap in r²SCAN is usually too narrow, so it needn't be nearer the real one than the gap without.", "r²SCAN can choose the wrong magnetic order, or give one to a crystal that really has none."], "caution": "The crystal's structure or ground state is in some doubt; see the notes after the results.", "values": {"sites": {"Np": {"isomer_shift_mm_per_s": -59, "quadrupole_coupling_mm_per_s": null}}}, "structure": {"cell": {"a": 5.283, "c": 10.284}, "sites": [["Ca", "2b", 0, 0, 0], ["Pt", "2c", "1/3", "2/3", 0.25], ["Np", "2d", "2/3", "1/3", 0.25], ["O", "12i", 0.0089, 0.3569, 0.1408]], "relaxed_in": "r²SCAN", "starting_structure": "a calculated one from the Alexandria database"}, "ground_state": {"method": "r²SCAN", "program": "dft", "energy_above_hull_meV_per_atom": 33, "magnetic_order": "ferromagnetic", "kind_of_order_is_decided_in_this_method": false}, "notes_on_the_results": {"notes": ["At Np the calculation gives a quadrupole coupling eQVzz of +48.76 mm/s, from Vzz = +24.9 along c and η = 0, with Vzz in 10²¹ V/m².", "No quadrupole coupling is given as a value, since the f shell may be partly filled, and this calculation can't be relied on for which of its orbitals are filled.", "No hyperfine field is given, since at Np it usually comes mostly from the 5f electrons' orbital moment, which needs spin–orbit coupling.", "The remaining notes are on the crystal's structure and ground state.", "The magnetic order is undecided, since the lowest states are too close to rank with confidence."]}, "run_times": {"this_property": ["r²SCAN single point with electric field gradients (18 atoms, 196 k-points, spin-polarised, 800 eV cutoff): 38 s on 16 vCPUs (Intel Xeon)."]}}